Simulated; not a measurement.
{"formula": "Rb2AmTa2O7", "space_group": "I4/mmm", "property": "Bader charges", "method": {"name": "r²SCAN, with Bader's analysis of the density", "program": "our DFT code", "known_error": "In our tests on over 100 crystals, our DFT code's and VASP's mean charges of an element differed by 0.01 e in the median, and by about 0.3 e at most, in perchlorates, where our DFT code's match a calculation with all the electrons."}, "notes": ["Sites are numbered by element in the order of the structure's list, and are given only where an element's atoms differ by 0.05 e or more.", "A Bader charge is not an oxidation state: in a salt it's usually smaller, and in an alloy it also counts how the atoms share the space.", "Our own script averages the atoms' charges, and gives any maximum of the density on a bond between two like atoms of a non-metal or metalloid to those atoms.", "Electrons between the atoms, as in an electride, count as an atom's unless the density has a maximum there.", "The values leave out spin–orbit coupling.", "The remaining notes are on the crystal's structure and ground state.", "Nearly all the compounds of Am from which the hull is built are copies of like elements' compounds, so a missing competing phase is likelier than usual.", "A partly filled 5f shell has several states in r²SCAN, and a calculation can end in one that is up to 0.1 eV per atom above the lowest, with another gap and another ranking of the magnetic orders. In our tests against measurement, r²SCAN bound trivalent americium too weakly, by about 0.8 eV for each Am atom, and tetravalent by 0.4. So it can make americium divalent where it really isn't.", "The ground state's moments on americium are the spins alone, without the orbital moments that spin–orbit coupling brings. In trivalent americium, the usual kind, the orbital moment cancels the spin, so americium may really have no moment.", "r²SCAN puts the filled 5f levels of americium too high and the empty ones too low, which can close a gap.", "The ground state's two gaps alone don't show whether spin–orbit coupling has inverted the bands.", "Without a U, r²SCAN can turn an insulating oxide or halide with moments into a metal.", "r²SCAN can give a metal moments that are too large, or that the real one lacks, and can choose the wrong order."], "structure": {"cell": {"a": 4.004, "c": 22.549}, "sites": [["Rb", "4e", 0, 0, 0.1929], ["Am", "2a", 0, 0, 0], ["Ta", "4e", 0, 0, 0.4071], ["O", "2b", 0, 0, 0.5], ["O", "4e", 0, 0, 0.3249], ["O", "8g", 0, 0.5, 0.0833]], "relaxed_in": "r²SCAN", "starting_structure": "a guess, made by putting other elements into another crystal's structure, with its cell estimated from like compounds, by learned potentials and a fit to DFT's volumes"}, "values": {"mean_charges_e": {"Rb": 0.85, "Am": 1.76, "Ta": 2.93, "O": -1.33}, "charges_of_unlike_sites_e": {"O1": -1.39, "O2": -1.28, "O3": -1.34}, "mean_basin_volumes_Å3": {"Rb": 24.3, "Am": 18.7, "Ta": 9.1, "O": 13.6}}, "ground_state": {"method": "r²SCAN", "program": "our DFT code", "energy_above_hull_meV_per_atom": 0, "magnetic_order": "antiferromagnetic"}, "run_times": {"this_property": ["Our DFT code, r²SCAN single point with Bader charges (24 atoms, 288 k-points, spin-polarised): 58 s on 16 vCPUs (Intel Xeon)."]}}